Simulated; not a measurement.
{"formula": "Hf4CuAlN2", "space_group": "P-6m2", "property": "Bader charges", "method": {"name": "r²SCAN, with Bader's analysis of the density", "program": "our DFT code", "known_error": "In our tests on over 100 crystals, our DFT code's and VASP's mean charges of an element differed by 0.01 e in the median, and by about 0.3 e at most, in perchlorates, where our DFT code's match a calculation with all the electrons."}, "notes": ["Sites are numbered by element in the order of the structure's list, and are given only where an element's atoms differ by 0.05 e or more.", "A Bader charge is not an oxidation state: in a salt it's usually smaller, and in an alloy it also counts how the atoms share the space.", "Our own script averages the atoms' charges, and gives any maximum of the density on a bond between two like atoms of a non-metal or metalloid to those atoms.", "Electrons between the atoms, as in an electride, count as an atom's unless the density has a maximum there.", "The values leave out spin–orbit coupling."], "structure": {"cell": {"a": 3.192, "c": 13.839}, "sites": [["Hf", "2g", 0, 0, 0.335], ["Hf", "2h", "1/3", "2/3", 0.1504], ["Cu", "1a", 0, 0, 0], ["Al", "1d", "1/3", "2/3", 0.5], ["N", "2i", "2/3", "1/3", 0.2414]], "relaxed_in": "r²SCAN", "starting_structure": "a calculated one from the Open Quantum Materials Database"}, "values": {"mean_charges_e": {"Hf": 1.53, "Cu": -1.32, "Al": -0.86, "N": -1.98}, "charges_of_unlike_sites_e": {"Hf1": 1.39, "Hf2": 1.67}, "mean_basin_volumes_Å3": {"Hf": 14.0, "Cu": 20.5, "Al": 22.0, "N": 11.7}}, "ground_state": {"method": "r²SCAN", "program": "our DFT code", "energy_above_hull_meV_per_atom": 124, "magnetic_order": "none"}, "run_times": {"this_property": ["Our DFT code, r²SCAN single point with Bader charges (8 atoms, 1,024 k-points): 1.8 min on 4 vCPUs (Intel Xeon)."]}}